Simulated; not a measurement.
{"formula": "Ba7Pd4Pt", "space_group": "Cm", "property": "Bader charges", "method": {"name": "r²SCAN, with Bader's analysis of the density", "program": "our DFT code", "known_error": "In our tests on over 100 crystals, our DFT code's and VASP's mean charges of an element differed by 0.01 e in the median, and by about 0.3 e at most, in perchlorates, where our DFT code's match a calculation with all the electrons."}, "notes": ["Sites are numbered by element in the order of the structure's list, and are given only where an element's atoms differ by 0.05 e or more.", "A Bader charge is not an oxidation state: in a salt it's usually smaller, and in an alloy it also counts how the atoms share the space.", "Our own script averages the atoms' charges, and gives any maximum of the density on a bond between two like atoms of a non-metal or metalloid to those atoms.", "Electrons between the atoms, as in an electride, count as an atom's unless the density has a maximum there.", "The values leave out spin–orbit coupling."], "values": {"mean_charges_e": {"Ba": 1.1, "Pd": -1.51, "Pt": -1.63}, "charges_of_unlike_sites_e": {"Ba1": 1.08, "Ba2": 1.06, "Ba3": 1.12, "Ba4": 1.08, "Ba5": 1.14, "Ba6": 1.08, "Ba7": 1.13, "Pd1": -1.5, "Pd2": -1.55, "Pd3": -1.56, "Pd4": -1.46}, "mean_basin_volumes_Å3": {"Ba": 32.8, "Pd": 42.2, "Pt": 41.3}}, "structure": {"cell": {"a": 14.998, "b": 4.477, "c": 13.602, "beta": 105.64}, "sites": [["Ba", "2a", 0, 0, 0], ["Ba", "2a", 0.0754, 0, 0.567], ["Ba", "2a", 0.2963, 0, 0.4222], ["Ba", "2a", 0.3821, 0, 0.7312], ["Ba", "2a", 0.539, 0, 0.2817], ["Ba", "2a", 0.6937, 0, 0.834], ["Ba", "2a", 0.7733, 0, 0.1416], ["Pd", "2a", 0.0379, 0, 0.7831], ["Pd", "2a", 0.343, 0, 0.9691], ["Pd", "2a", 0.7309, 0, 0.5934], ["Pd", "2a", 0.9214, 0, 0.3572], ["Pt", "2a", 0.153, 0, 0.2085]], "relaxed_in": "r²SCAN", "starting_structure": "a calculated one from the Alexandria database"}, "ground_state": {"method": "r²SCAN", "program": "our DFT code", "energy_above_hull_meV_per_atom": 44, "magnetic_order": "none"}, "run_times": {"this_property": ["Our DFT code, r²SCAN single point with Bader charges (12 atoms, 225 k-points): 43 s on 16 vCPUs (AMD EPYC)."]}}